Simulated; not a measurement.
{"formula": "Ti2Ta2C3", "space_group": "C2/m", "property": "surface energy and work function", "of": {"face": "(1 0 0)", "terminations": ["Ta, with Ti at 0.15 Å beneath it as cut", "C, with Ta at 1.25 Å beneath it as cut"]}, "method": {"name": "r²SCAN on a slab", "program": "dft", "known_error": "In our r²SCAN tests, work functions were 0.2 eV too low on average and up to 0.7 (37 faces of 16 crystals), and five elements' mean surface energies within 21% of measurement; compounds' are untested."}, "notes": ["The surface stress is rough: in our test on one face of a metal, it went from 0.8 to 1.9 N/m with the mesh and the thickness.", "The slab's two sides differ, so its energy and stress are their means, and any pair of numbers is in the order of the terminations.", "The slab is bare and stoichiometric. A learned potential (PET-OMat) chose its cut and starting positions, from which r²SCAN relaxed it, with its middle held. A reconstruction may have been missed, and no other thickness was tried.", "The values leave out spin–orbit coupling."], "values": {"mean_surface_energy_J_per_m2": 3.47, "work_function_eV": [4.85, 5.58], "mean_tensile_surface_stress_averaged_over_directions_N_per_m": 0.1, "outer_atoms_move_out_from_slab_middle_A": [{"Ta": -0.1}, {"C": -0.2}]}, "structure": {"cell": {"a": 10.37, "b": 3.117, "c": 5.326, "beta": 101.69}, "sites": [["Ti", "4i", 0.1375, 0, 0.3663], ["Ta", "4i", 0.377, 0, 0.1182], ["C", "2a", 0, 0, 0], ["C", "4i", 0.2496, 0, 0.7477]], "relaxed_in": "r²SCAN", "starting_structure": "a calculated one from the Alexandria database", "slab": {"atoms": 21, "thickness_A": 15.2, "surface_cell": {"a": 3.12, "b": 5.33, "gamma": 90.0}}}, "ground_state": {"method": "r²SCAN", "program": "dft", "energy_above_hull_meV_per_atom": 21, "magnetic_order": "none"}, "notes_on_the_results": {"notes": ["The cut breaks 24.1 Ti–Ta (3.17 Å), 12.0 Ta–C (2.19 Å), 6.0 Ta–Ta (3.07 Å), 6.0 Ti–C (2.17 Å) and 6.0 Ti–Ti (3.44 Å) bonds per nm², for the two new faces together.", "Another cut of this face gives 3.12 J/m²."]}, "run_times": {"this_property": ["The learned potential PET-OMat, first guess at the structure, which DFT may not use (7 atoms): 7 s on 4 vCPUs (Intel Xeon).", "The learned potential PET-OMat, screening and relaxations of candidate slabs, 3 runs (at most 112 atoms): from 31 s (1 face) to 2.1 min (15 faces) on 16 vCPUs, summing to 3.5 min.", "r²SCAN relaxation in a fixed cell, 2 runs (cell with vacuum): 2.1 min (28 atoms, 60 k-points, 7 steps) and 3.6 min (21 atoms, 84 k-points, 6 steps) on 4 vCPUs.", "r²SCAN relaxation in a fixed cell, 2 runs (cell with vacuum, 5 steps): 47 s (21 atoms, 84 k-points) and 75 s (42 atoms, 42 k-points) on 16 vCPUs (Intel Xeon).", "r²SCAN single point, 4 runs: from 72 s (7 atoms, 2,340 k-points) to 4.7 min (28 atoms, 126 k-points, cell with vacuum) on 4 vCPUs, summing to 8.7 min.", "r²SCAN single point, 4 runs: from 33 s (7 atoms, 2,574 k-points) to 91 s (42 atoms, 99 k-points, cell with vacuum) on 16 vCPUs (Intel Xeon), summing to 3.8 min.", "Together these used 3.5 vCPU-hours.", "These runs were for 4 cuts of its faces together."]}}